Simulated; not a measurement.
{"formula": "Cr2CoRh9", "space_group": "P4/mmm", "property": "relaxed structure and formation energy", "method": {"name": "r²SCAN", "program": "dft", "known_error": "On magnetic metals in our tests, it missed measured formation enthalpies by 0.08 eV per atom and volumes by 2% on average. Its competing phases and elements may have used any of our builds. Put on one zero, their energies agreed within 0.13 meV per atom in nine of ten, but about one magnetic run in fifty ended in another state."}, "notes": ["A learned potential took the relaxation's first steps, and DFT finished it. No distortion of lower symmetry was looked for, except any that an order of spins or orbitals brings, so the crystal may be unstable against one.", "The hull is built from a list of measured and predicted phases of these elements, in the same method. Most of those were relaxed by a learned potential and then loosely by DFT, which in a few left the potential's cell as it was.", "In our tests the cohesive energies of 22 transition metals missed by 0.4 eV per atom on average, and a compound carries its elements' errors in proportion.", "The states at the Fermi level are averaged over about 0.1 eV.", "A label such as Rh1 counts that element's sites, in the structure's order.", "The formation energy is relative to antiferromagnetic bcc Cr, ferromagnetic fcc Co (lower in r²SCAN than its usual form) and fcc Rh.", "Our list of phases has no other structure of this formula, so none was compared.", "r²SCAN puts the magnetic metals Cr, Fe and Co too low in energy beside many of their compounds, so one that has been made can seem unstable, most of all where that element is among its competing phases. In our tests, the formation energies of CoSb, Co₂P, Zr₂Co, HfCo₂, FeGe, FeSi and Cr₃Si lay about 0.1 to 0.2 eV per atom above measured ones, but those of Pt's alloys with Cr or Fe (CrPt₃, FePt, FePt₃ and Fe₃Pt) lay about as far below.", "r²SCAN can give a metal moments that are too large, or that the real one lacks, and can choose the wrong order."], "values": {"formation_energy_eV_per_atom": -0.095, "energy_above_hull_meV_per_atom": 13, "cohesive_energy_eV_per_atom": 5.15, "band_gap_eV": 0.0, "states_at_fermi_level_per_eV_per_atom": 0.88, "unenhanced_sommerfeld_coefficient_mJ_per_K2_per_mol_of_atoms": 2.08, "density_g_per_cm3": 11.19, "volume_Å3_per_atom": 13.47, "magnetic_order": "ferrimagnetic", "kind_of_order_is_decided_in_this_method": true, "net_moment_μB_per_formula_unit": 0.6, "dimensions_of_bonding": 3, "is_polar": false, "nearest_neighbours_Å": {"Co–Rh": 2.65, "Rh–Rh": 2.65, "Cr–Rh": 2.67}, "neighbours": {"Cr": "12 Rh (4 at 2.67 and 8 at 2.68 Å) [cuboctahedron]", "Co": "12 Rh (8 at 2.65 and 4 at 2.67 Å) [cuboctahedron]", "Rh1": "8 Rh at 2.65 Å and 4 Co at 2.67 Å [cuboctahedron]", "Rh2": "8 Rh at 2.67 Å and 4 Cr at 2.68 Å [cuboctahedron]", "Rh3": "4 Cr at 2.67 Å and 8 Rh (4 at 2.67 and 4 at 2.69 Å) [cuboctahedron]", "Rh4": "2 Co at 2.65 Å, 8 Rh (2 at 2.65, 4 at 2.67 and 2 at 2.69 Å) and 2 Cr at 2.68 Å [cuboctahedron]"}, "shortest_distances_of_other_pairs_Å": {"Cr–Co": 3.76, "Cr–Cr": 3.78, "Co–Co": 3.78}, "lowest_mixture_of_other_formulas": [{"formula": "CrRh3", "space_group": "Pm-3m", "share_of_atoms": 0.667, "formation_energy_eV_per_atom": -0.155, "structure_is_from": "the Materials Project"}, {"formula": "Rh", "share_of_atoms": 0.179}, {"formula": "Co7Rh6", "space_group": "R-3m", "share_of_atoms": 0.155, "formation_energy_eV_per_atom": -0.029, "structure_is_from": "our own calculations"}], "energy_above_that_mixture_meV_per_atom": 13}, "structure": {"cell": {"a": 3.781, "c": 11.305}, "sites": [["Cr", "2g", 0, 0, 0.3322], ["Co", "1a", 0, 0, 0], ["Rh", "1c", 0.5, 0.5, 0], ["Rh", "2e", 0, 0.5, 0.5], ["Rh", "2h", 0.5, 0.5, 0.3328], ["Rh", "4i", 0, 0.5, 0.1641]], "relaxed_in": "r²SCAN", "before_relaxation": {"source": "a calculated one from the Alexandria database", "space_group": "P4/mmm", "cell": {"a": 3.789, "c": 11.394}, "sites": [["Cr", "2g", 0, 0, 0.331], ["Co", "1a", 0, 0, 0], ["Rh", "1c", 0.5, 0.5, 0], ["Rh", "2e", 0, 0.5, 0.5], ["Rh", "2h", 0.5, 0.5, 0.334], ["Rh", "4i", 0, 0.5, 0.1672]]}}, "run_times": {"relaxation_and_ground_state": ["The learned potential PET-OMat, first guess at the structure, which DFT may not use (12 atoms): 8 s on 4 vCPUs (AMD EPYC).", "r²SCAN single point, 2 runs (12 atoms, spin-polarised): 87 s (288 k-points, light settings) and 2.8 min (64 k-points) on 4 vCPUs (AMD EPYC).", "r²SCAN relaxation, 2 runs (12 atoms, 256 k-points, spin-polarised, 5 steps): 16 to 19 s each on 16 vCPUs (AMD EPYC).", "r²SCAN single point, 4 runs (12 atoms, 288 k-points, light settings): from 19 s to 41 s (spin-polarised) on 4 vCPUs (AMD EPYC), summing to 2.2 min.", "r²SCAN single point, 12 runs (spin-polarised): from 14 s to 24 s (both of those: 24 atoms, 144 k-points, light settings) on 16 vCPUs (AMD EPYC), summing to 4.0 min.", "r²SCAN single point with band energies (12 atoms, 486 k-points, bands at 126 k-points, spin-polarised): 24 s on 16 vCPUs (AMD EPYC).", "Together these used 1.8 vCPU-hours."]}}